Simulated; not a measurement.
{"formula": "FeP4", "space_group": "P2_1/c", "property": "Mössbauer parameters", "of": {"nucleus": "57Fe"}, "method": {"name": "r²SCAN", "program": "dft", "known_error": "In our tests its isomer shifts missed 37 measured ones by 0.07 mm/s on average, and its splittings were typically a quarter off, but far more in FeSi, FeP and FeSe and where d orbitals are nearly degenerate."}, "notes": ["The parameters are for atoms at rest. Velocities are for the γ ray of 14.41 keV. The splitting has the sign of eQVzz, for the excited level's tabulated quadrupole moment Q of +160 mb (Stone, IAEA, INDC(NDS)-0833, 2021). A site's number counts its element's sites in the structure's order.", "The isomer shift is against α-iron, at room temperature, from the density at the nucleus by a straight line that is fitted to the measured shifts of 37 sites.", "Where the asymmetry is near 1, the signs and Vzz's axis say little.", "The remaining notes are on the crystal's structure and ground state.", "A real form can lie above another if it is made at high pressure or temperature. DFT can also misrank two forms, as r²SCAN puts rutile above anatase, and hcp Co above bcc.", "r²SCAN puts the magnetic metals Cr, Fe and Co too low in energy beside many of their compounds, so one that has been made can seem unstable, most of all where that element is among its competing phases.", "The gap in r²SCAN is typically 20 to 30% too narrow, by our tests."], "caution": "The crystal's structure or ground state is in some doubt; see the notes after the results.", "structure": {"cell": {"a": 4.615, "b": 13.641, "c": 6.996, "beta": 101.57}, "sites": [["Fe", "2a", 0, 0, 0], ["Fe", "4e", 0.1427, 0.1695, 0.3812], ["P", "4e", 0.0725, 0.7249, 0.8644], ["P", "4e", 0.1961, 0.5535, 0.2506], ["P", "4e", 0.2636, 0.6129, 0.6953], ["P", "4e", 0.3455, 0.1072, 0.1466], ["P", "4e", 0.3687, 0.056, 0.5706], ["P", "4e", 0.4928, 0.2194, 0.9686]], "relaxed_in": "r²SCAN", "starting_structure": "a calculated one from the Materials Project"}, "values": {"sites": {"Fe1": {"isomer_shift_mm_per_s": 0.09, "quadrupole_splitting_mm_per_s": 0.85, "Vzz_1e21_V_per_m2": 4.8, "asymmetry": 0.6, "Vzz_axis": "towards a neighbouring P"}, "Fe2": {"isomer_shift_mm_per_s": 0.09, "quadrupole_splitting_mm_per_s": 0.49, "Vzz_1e21_V_per_m2": 2.56, "asymmetry": 0.96, "Vzz_axis": "at 56° to its shortest bond (to P)"}}, "mean_isomer_shift_mm_per_s": 0.09}, "ground_state": {"method": "r²SCAN", "program": "dft", "energy_above_hull_meV_per_atom": 6, "magnetic_order": "none"}, "notes_on_the_results": {"notes": ["By Löwdin's projections, Fe1's d orbitals hold 7.12 electrons, and dxy + dx²−y² − (dxz + dyz)/2 − dz² is +0.10, with z along the axis of Vzz; Fe2's d orbitals hold 7.12 electrons, and dxy + dx²−y² − (dxz + dyz)/2 − dz² is +0.08, with z along the axis of Vzz. These counts move charge from anions to cations, so they compare only between sites with like neighbours, and to about 0.03 electron. A positive imbalance makes Vzz more positive, but uneven p orbitals, which aren't counted, often outweigh it.", "The remaining notes are on the crystal's structure and ground state.", "The crystal lies 6 meV per atom above another structure of this formula, a measured one (COD 1539808) in space group C2/c."]}, "run_times": {"this_property": ["r²SCAN single point with electric field gradients (30 atoms, 108 k-points): 15 s on 16 vCPUs (AMD EPYC).", "r²SCAN single point (30 atoms, 108 k-points): 25 s on 16 vCPUs (AMD EPYC).", "Together these used 11 vCPU-minutes."]}}